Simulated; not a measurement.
{"formula": "CsLu7Se11", "space_group": "Cmce", "property": "an insulator's quasiparticle gap, with spin–orbit coupling", "method": {"name": "G₀W₀ with spin–orbit coupling, starting from the crystal as relaxed in r²SCAN+rVV10", "program": "dft", "run_in": "G₀W₀ with spin–orbit coupling", "as_run": ["G₀W₀ from r²SCAN, by the DFT code, on the structure that r²SCAN+rVV10 relaxed in the DFT code, with the screening's full dependence on frequency and without phonons. Each band edge is then moved as spin–orbit coupling moves it in r²SCAN. G₀W₀'s gap includes the effect of the self-energy's off-diagonal terms."], "by_quantity": ["band gap, least direct gap: G₀W₀ from r²SCAN, plus r²SCAN's shift by spin–orbit coupling"], "in_general": "One step of many-body perturbation theory corrects the band edges, usually r²SCAN's. With elements beyond Ni, each then moves as spin–orbit coupling moves it in r²SCAN. Excitons and phonons are left out. On 23 heavy-atom crystals it missed measured gaps by 0.2 eV on average and 0.9 at worst, mostly too wide. Beyond those, CsF's was 0.8 too narrow. Those tests extrapolated the basis, where this calculation takes the DFT code's correction for it, and their errors needn't hold where compact d or f levels form a band edge. None of these tests had the self-energy's off-diagonal terms. The DFT code calculates the quasiparticle levels, and r²SCAN's with and without the coupling. Our own scripts extrapolate the first in k-points, apply the DFT code's correction for the incomplete basis and the effect of its off-diagonal terms, interpolate them onto the crystal's denser bands, and add the coupling's effect.", "caveats": ["No parameter was fitted to measurement, but r²SCAN is G₀W₀'s usual start here because it came nearest to measured gaps in tests, which may have included this crystal."]}, "caution": "Some of these results are doubtful; see the notes after them.", "structure": {"cell": {"a": 15.807, "b": 13.809, "c": 19.452}, "sites": [["Cs", "8f", 0, 0.0863, 0.094], ["Lu", "8c", 0.25, 0.25, 0], ["Lu", "8d", 0.375, 0, 0], ["Lu", "8f", 0, 0.0945, 0.675], ["Lu", "16g", 0.1266, 0.1741, 0.3284], ["Lu", "16g", 0.2458, 0.0817, 0.8404], ["Se", "8e", 0.25, 0.2597, 0.25], ["Se", "8f", 0, 0.0763, 0.4111], ["Se", "8f", 0, 0.2382, 0.2463], ["Se", "16g", 0.1243, 0.1639, 0.582], ["Se", "16g", 0.1261, 0.1702, 0.9174], ["Se", "16g", 0.1286, 0.0012, 0.7469], ["Se", "16g", 0.2471, 0.0858, 0.4171]], "relaxed_in": "r²SCAN+rVV10", "starting_structure": "a measured one from the Crystallography Open Database"}, "values": {"band_gap_by_G₀W₀_plus_r²SCAN's_shift_by_spin–orbit_coupling_in_eV": 2.65, "least_direct_gap_by_G₀W₀_plus_r²SCAN's_shift_by_spin–orbit_coupling_in_eV": 2.77, "excess_of_the_least_direct_gap_over_the_band_gap_by_G₀W₀_plus_r²SCAN's_shift_by_spin–orbit_coupling_in_eV": 0.12}, "notes_on_the_results": {"notes": ["G₀W₀ from r²SCAN, by the DFT code, on the structure that r²SCAN+rVV10 relaxed in the DFT code, with the screening's full dependence on frequency and without phonons. Each band edge is then moved as spin–orbit coupling moves it in r²SCAN. G₀W₀'s gap includes the effect of the self-energy's off-diagonal terms.", "Band gap in G₀W₀, with spin–orbit coupling: 2.65 eV, indirect, from Γ to the zone-boundary point k = (1, 0, 0). The least direct gap is 2.77 eV, at Γ. Here k is in the reciprocal axes of the conventional cell. Without the coupling the band gap is 2.78 eV. The steps and the error that follow are of that gap.", "In r²SCAN without rVV10, G₀W₀'s two edge states lie 1.79 eV apart. With bare exact exchange in place of r²SCAN's exchange and correlation they would lie 8.3 eV apart, so screening and the bands' mixing together take back 5.5 eV. The quasiparticles' weights Z are 0.78 at the top and 0.80 at the bottom.", "Convergence: 2 k-points, with the screening and the empty bands cut off at 100 eV, give an unconverged 2.63 eV between the two states that form the edges once the basis is corrected, but before the bands mix. Extrapolating the mesh, from 1 and 2 points, changes that by 0.00 eV. The DFT code's own correction for the incomplete basis, taken from two further runs on that finer mesh, one without it and one with it and with the program's own choice of bands and screening cutoff, changes it by +0.19 eV. The self-energy's off-diagonal terms, which let the bands mix, are from one more run on that mesh, and change the gap by −0.05 eV. The numerical error is about ±0.25 eV, mostly from the basis. That error's share from the basis isn't measured for this crystal, but is taken as 40% of the correction, and at least 0.25 eV. That of the mixing isn't estimated, and is left out.", "Where r²SCAN mixes Lu's filled 4f levels into the valence top, the off-diagonal terms can undo part of that and raise the top, though no second code has checked by how much. The weights Z, the gaps between the same states and any remark on the bands' order are for the states before they mix. The compact f levels of Lu converge very slowly with the basis in GW, so where they form a band edge, the gap rests on the DFT code's correction for that basis, and may be off by a few tenths of an eV. But its accuracy isn't established for Lu, where the error may be larger.", "The self-energy's off-diagonal terms, which G₀W₀ usually leaves out, are included here. They change its band gap by −0.05 eV, and that figure may be off by an amount that isn't measured for this crystal."], "on_the_method": {"caveats": ["Where r²SCAN mixes Lu's filled 4f levels into the valence top, the off-diagonal terms can undo part of that and raise the top, though no second code has checked by how much. The weights Z, the gaps between the same states and any remark on the bands' order are for the states before they mix. The compact f levels of Lu converge very slowly with the basis in GW, so where they form a band edge, the gap rests on the DFT code's correction for that basis, and may be off by a few tenths of an eV. But its accuracy isn't established for Lu, where the error may be larger.", "The self-energy's off-diagonal terms, which G₀W₀ usually leaves out, are included here. They change its band gap by −0.05 eV, and that figure may be off by an amount that isn't measured for this crystal.", "The numerical error is about ±0.25 eV, mostly from the basis. That error's share from the basis isn't measured for this crystal, but is taken as 40% of the correction, and at least 0.25 eV. That of the mixing isn't estimated, and is left out."], "uncertainty_of_the_calculation": {"band gap": "0.25 eV"}}}, "run_times": {"this_calculation": ["G₀W₀@r²SCAN quasiparticle energies with their ground state, 2 runs (76 atoms, 5,541 bands, 100 eV screening cutoff): 3.8 min (1 k-point) and 9.4 min (2 k-points) on 60 vCPUs (AMD EPYC).", "G₀W₀@r²SCAN quasiparticle energies without the basis correction, with their ground state (76 atoms, 2 k-points, 5,541 bands, 100 eV screening cutoff): 2.5 min on 60 vCPUs (Intel Xeon).", "G₀W₀@r²SCAN quasiparticle energies with the basis correction, with their ground state (76 atoms, 2 k-points, 3,435 bands, 101 eV screening cutoff): 13 min on 60 vCPUs (Intel Xeon).", "G₀W₀@r²SCAN quasiparticle energies with the basis correction and off-diagonal terms, with their ground state (76 atoms, 2 k-points, 3,435 bands, 101 eV screening cutoff): 10 min on 60 vCPUs (Intel Xeon).", "r²SCAN single point, 2 runs (76 atoms): 48 s (8 k-points) and 69 s (18 k-points) on 16 vCPUs.", "r²SCAN single point with band energies, 2 runs (76 atoms, 8 k-points): 2.0 min (bands at 12 k-points) and 2.0 min (bands at 8 k-points) on 16 vCPUs (Intel Xeon).", "r²SCAN+SOC single point with band energies (76 atoms, 8 k-points, with a search for the band edges over many further k-points): 15 min on 16 vCPUs (Intel Xeon).", "Together these used 45 vCPU-hours."]}}